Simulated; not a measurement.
{"formula": "Fe4Pt", "space_group": "I4/m", "property": "optical response and colour of a metal", "method": {"name": "r²SCAN", "program": "dft", "known_error": "In our tests on 21 metals, its reflectance near 633 nm missed the measured one by 4 percentage points in the median, but by 19 to 28 in copper, TiN and AuAl₂, and in an earlier test by 38 in VN."}, "notes": ["The spectrum is that of independent particles, without local fields or spin–orbit coupling. The free electrons' damping isn't calculated, but taken as 0.1 eV. The transitions between bands are smeared by 0.1 eV, and their lifetimes, which would smooth peaks and dips, are left out.", "A reflectance is a flat surface's at normal incidence, and the colour is that of its mirror reflection in daylight. They and ε are means over polarisations. The film is free-standing and has that mean ε, and the sunlight is AM1.5G. The sphere is far smaller than the wavelength, and a value for a range is a mean over photon energy.", "These are the figures of the magnetic order that is given, and can change much with that order. The plasma energy and colour can be far off if the moments are false.", "The lowest plasmon is taken as the first energy at which ε₁ rises through zero with an ε₂ under 2, or under 5 if that zero is sharp.", "The remaining notes are on the crystal's structure and ground state.", "r²SCAN puts the magnetic metals Cr, Fe and Co too low in energy beside many of their compounds, so one that has been made can seem unstable, most of all where that element is among its competing phases.", "r²SCAN can give a metal moments that are too large, or that the real one lacks, and can choose the wrong order."], "structure": {"cell": {"a": 6.597, "c": 2.901}, "sites": [["Fe", "8h", 0.1899, 0.3944, 0], ["Pt", "2a", 0, 0, 0]], "relaxed_in": "r²SCAN", "starting_structure": "a calculated one from the Alexandria database"}, "values": {"unscreened_plasma_energy_of_free_electrons_eV": 5.87, "least_unscreened_plasma_energy_over_polarisations_eV": 5.57, "polarisation_of_plasmon_and_onset": "none, as they are those of the mean ε", "lowest_plasmon_eV": null, "interband_onset_eV": null, "reflectance_percent": {"450 nm": 51, "550 nm": 58, "633 nm": 62, "650 nm": 62}, "permittivity_at_633_nm": {"ε1": -7.7, "ε2": 20}, "interband_ε2": {"0.5 eV": 83, "0.75 eV": 50, "1 eV": 32, "1.25 eV": 30, "1.5 eV": 25, "2 eV": 19, "3 eV": 13, "5 eV": 6.2}, "plasmonic_quality_−ε1/ε2_at_633_nm": 0.39, "colour_CIELAB": {"L*": 81, "a*": 1, "b*": 6, "C*": 7}, "sunlight_absorbed_by_an_opaque_piece_percent": 35, "daylight_through_a_10_nm_film_percent": 25, "width_of_hyperbolic_range_eV": 0.0, "absorption_of_a_small_sphere_in_water_um2_per_um3": {"400 to 700 nm": 17, "700 to 1350 nm": 4.6}, "mean_interband_ε2_from_800_to_2500_nm": 40}, "ground_state": {"method": "r²SCAN", "program": "dft", "energy_above_hull_meV_per_atom": 5, "magnetic_order": "ferromagnetic"}, "notes_on_the_results": {"notes": ["The DFT code found the electrons' ground state again for the spectrum, with its own PAW datasets, at the structure that an earlier build had relaxed. The spectrum's ε₁ includes, at each photon energy, the part from the empty bands above those that are summed, and from the atoms' cores where their datasets allow that.", "The free electrons' plasma energy is 5.87 eV (6.0 across c and 5.6 along c). The mean ε₁ first rises through zero at 3.21 eV, but with an ε₂ of 14 that is too damped to count as a plasmon. The mean ε has no plasmon up to 24 eV.", "The mean ε₂ of the transitions between bands is already over 1 at 0.3 eV, the lowest energy that is looked at, so no onset is given.", "At 633 nm, depending on the polarisation, it reflects 59% across c and 67% along c, a contrast of 8 points.", "The absorption of a small sphere of it in water has no strong, clear peak between 0.5 and 5 eV, but rises to 85 μm² per μm³ by 5 eV. The sphere's plasmon needs ε₁ near −3.5 and a small ε₂.", "From 3.10 eV to 3.37 eV, ε₁ is negative for one polarisation and positive for another. But to count as hyperbolic it has to be larger in size than ε₂ in both, and no such range is 0.05 eV wide. Within that stretch it comes nearest at 3.28 eV, where ε is 0.81 + 15i across c and −0.94 + 13i along c."]}, "run_times": {"this_property": ["r²SCAN single point with independent-particle optics (5 atoms, 1,536 k-points, 46 empty bands, k·p interpolation between the k-points, spin-polarised): 94 s on 16 vCPUs (Intel Xeon)."]}}